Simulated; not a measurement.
{"formula": "CaAg3O4", "space_group": "Pm-3n", "property": "electric field gradients and quadrupole couplings", "method": {"name": "r²SCAN", "program": "dft", "known_error": "In our tests on 74 crystals, 83 quadrupole couplings of various elements lay typically 10% from the measured ones, and within 25% four times in five, though small ones can be far off."}, "notes": ["The gradients are for atoms at rest. Vzz is the tensor's principal value of largest size. A coupling is the size of eQVzz/h, for the isotope's tabulated quadrupole moment Q (Stone, IAEA, INDC(NDS)-0833, 2021)."], "caution": "Some of these results are doubtful; see the notes after them.", "values": {"sites": {"Ag": {"Vzz_1e21_V_per_m2": 11.7, "asymmetry": 0.0}, "Ca": {"Vzz_1e21_V_per_m2": 0.0}, "O": {"Vzz_1e21_V_per_m2": -11.1, "asymmetry": 0.0, "Vzz_axis": "along ⟨111⟩", "isotope": "17O", "quadrupole_coupling_size_MHz": 6.87, "highest_NQR_line_MHz": 2.06}}}, "structure": {"cell": {"a": 5.98}, "sites": [["Ag", "6c", 0.25, 0, 0.5], ["Ca", "2a", 0, 0, 0], ["O", "8e", 0.25, 0.25, 0.25]], "relaxed_in": "r²SCAN", "starting_structure": "a calculated one, made by putting other elements into a structure from the Materials Project or the Crystallography Open Database and relaxing it with the learned potential PET-OMat"}, "ground_state": {"method": "r²SCAN", "program": "dft", "energy_above_hull_meV_per_atom": 12, "magnetic_order": "none"}, "notes_on_the_results": {"notes": ["Among the atoms of O, Vzz lies along 4 different directions.", "By Löwdin's projections, O's p orbital along the axis of Vzz holds 1.84 electrons, and the two across it 1.59 each on average. These counts move charge from anions to cations, so they compare only between sites with like neighbours, and to about 0.03 electron. In our tests such counts followed large changes of a gradient, but not always those of about 10%.", "At Ag, a coarser mesh of k-points may change the gradient by up to a quarter, or by 0.04 × 10²¹ V/m² where it is small.", "The remaining notes are on the crystal's structure and ground state.", "By the formula's charges, there are holes on its Ag or its anions, which r²SCAN may spread too far. So the real crystal may have moments or a gap, as most other salts with such holes do in our calculations."]}, "run_times": {"this_property": ["r²SCAN single point with electric field gradients, 2 runs (16 atoms): 11 s (500 k-points) and 20 s (864 k-points) on 4 vCPUs (AMD EPYC).", "r²SCAN single point (16 atoms, 500 k-points): 17 s on 4 vCPUs (AMD EPYC).", "Together these used 3.2 vCPU-minutes."]}}